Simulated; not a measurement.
{"step": "Zr(CH3O)(MeCp)2(CH3)* + H* → Zr(MeCp)2(CH3)* + CH3OH*", "abbreviations": {"MeCp": "methylcyclopentadienyl, C6H7"}, "face": "ZrSi₂(021)", "about": "Part of a network of reactions for the thermal atomic layer deposition of ZrSi2 on itself. The slab was cut from the crystal at rev-vdW-DF2's lattice (a = 3.698, b = 14.789, c = 3.674 Å), and is 8.9 Å thick, with its lowest 56% of atoms held and Si outermost. In rev-vdW-DF2 it had the lowest surface energy, by only 2.8%, of 36 endings of 9 low-index faces that aren't polar, each in its smallest cell, at chemical potentials midway between those of the film's equilibria with its two neighbouring solids. In rev-vdW-DF2's tests of this slab with Cl, CO and an adatom, a finer k-mesh than the energies' moved an energy of adsorption by up to 0.02 eV (1.3%), a wider cell (where the site was the same) by 0.03 eV (2.3%), and more held layers by 0.10 eV (7.1%), where the percentages are of those energies' mean size. By rev-vdW-DF2's static energies this ending would take up more Si even at the film's Si-poor limit, so a lone fragment here binds to a face that would probably be partly covered.", "method": "Plane-wave PAW DFT in our DFT code. rev-vdW-DF2 made the structures and vibrations, from starts that learned potentials proposed, and r²SCAN+rVV10, optB88-vdW and RPBE are single points on those structures. optB88-vdW is close kin to rev-vdW-DF2, so their agreement shows little, and RPBE has no dispersion, so it binds large fragments too weakly. A star marks what is adsorbed. Each fragment is alone in its cell on a clean face, where a film that grows is crowded and rough. Energies are electronic, with no zero-point energy unless they say so. The slab is Zr30Si60, with its lowest 50 atoms held, in a cell of 1.53 nm² by 30 Å, with a dipole correction. Its k-mesh is 2×2 shifted for structures and 2×2 shifted for energies, which are extrapolated from a Gaussian smearing of 0.2 eV. Each energy had a search for lower electronic states. rev-vdW-DF2's also tested for a magnet, and the other methods have spin only where it found one. Wavenumbers are with the slab held still, so by the reduced mass the stretch of a bond to one of its atoms is too low, by up to about half where that atom is much the lighter. Reactants and products are each at their lowest found, and apart, from runs that aren't among those timed here. For a metal complex that any cycle doses, a whole silane, H2, O2, O3 and N2O, that is only among the forms in which it lands from the gas. Atoms count as bonded within 1.22 times the sum of their covalent radii plus 0.1 Å, and hollows of different stacking aren't told apart.", "search": "The learned potential PET-MAD began 18 scans and 40 guesses with the bonds half made, and refined the lowest. Another learned potential climbed from 32 copies of the lowest tops. DFT tried 2 of the lowest paths, and a lower one may exist. Moves between sites and conformers are taken to be faster than the step. One calculator jumped between all these structures, which is the likely cause of any warning on its trajectory's energy.", "known_errors": ["Against 15 barriers of small molecules on Ru, Rh, Ir and NiAl, derived from measurements (three are those of functionals that match molecular beams, one of them RPBE), the mean absolute error was 0.41 eV (46% of the mean size) in rev-vdW-DF2, 0.50 (55%) in r²SCAN+rVV10, 0.35 (39%) in optB88-vdW and 0.16 (18%) in RPBE. On average rev-vdW-DF2 put the 7 from the gas 0.56 eV (77%) too low, the 5 splittings on the surface 0.29 eV (31%) too low and the 3 recombinations 0.28 eV (22%) too high. In rev-vdW-DF2, 29 differences between them of over 0.2 eV (0.87 on average) were 58% off, and 86% had the right sign. So rev-vdW-DF2 missed our pass mark (0.2 eV and 25%, with differences under 50% off and 85% right in sign). RPBE met it. Trends between faces are barely tested. No measured case had a halogen, a precursor or a large ligand, or was on Mo or a silicide.", "In all 26 whole reactions that were checked against tabulated enthalpies (of metal halides, carbonyls and RuO₄), all four methods put the way from the gaseous precursor to the film too far uphill, by a mean 1.6 to 1.9 eV a molecule (47% to 57% of the mean size). Their spread doesn't show this error, and how it's shared among the steps is unknown.", "A random 162 steps were searched again on PET-MAD alone, about three times as hard and from another seed. In rev-vdW-DF2 its top was over 0.1 eV lower (about 14% of a typical barrier) in 24, and that much higher in 11. Only 10 of the lower ones were converged saddles that lead to the products, and those were at most 0.5 eV lower.", "As a test of the program alone, VASP made r²SCAN+rVV10 single points on the same structures for 1099 steps of smaller fragments without spin. Its barriers differed from our DFT code's by a mean 0.004 eV (0.6% of their mean size), and by at most 0.03."], "outcome": "On the lowest proposed path DFT couldn't converge this step's saddle, so the barrier is only an estimate, which may be too high or too low. The top is no stationary point: DFT relaxed it with its reacting coordinates held where PET-MAD's path was highest, and with springs on any other bond within the adsorbate that was about to part. ", "reaction_energy_eV": {"rev-vdW-DF2": 0.9, "r²SCAN+rVV10": 1.02, "optB88-vdW": 1.03, "RPBE": 1.43, "range": "0.53 eV, 48% of their mean size (0.13 eV without RPBE)", "signs": "agree"}, "in_rev-vdW-DF2": {"apart": {"Zr(CH3O)(MeCp)2(CH3)*": "C to 1 Si and 1 Zr; H to 1 Zr", "H*": "H to 1 Si and 1 Zr", "Zr(MeCp)2(CH3)*": "Zr to 2 Si; C to 1 Si and 1 Zr", "CH3OH*": "O to 1 Zr"}, "at_the_top": {"bonds_to_the_slab_Å": {"C2–Si(s)": [1.97], "C2–Zr(s)": [2.77], "H5–Zr(s)": [2.28]}, "own_bonds_Å": {"Zr1–C2": 2.58, "Zr1–H3": 2.36, "Zr1–H4": 2.25, "Zr1–C10": 2.54, "C6–C10": 1.5, "Zr1–C11": 2.48, "C10–C11": 1.42, "Zr1–C13": 2.44, "C11–C13": 1.43, "Zr1–C15": 2.44, "C13–C15": 1.42, "Zr1–C17": 2.48, "C10–C17": 1.42, "C15–C17": 1.43, "Zr1–C23": 2.52, "C19–C23": 1.5, "Zr1–C24": 2.49, "C23–C24": 1.42, "Zr1–C26": 2.46, "C24–C26": 1.43, "Zr1–C28": 2.46, "C26–C28": 1.42, "Zr1–C30": 2.46, "C23–C30": 1.43, "C28–C30": 1.43, "C32–O36": 1.44}, "bader_charge_e": -0.21, "bader_charges_e": {"Zr1": 1.68, "C2": -0.75, "C6": 0.03, "C10": -0.11, "C11": -0.17, "C13": -0.16, "C15": -0.17, "C17": -0.18, "C19": 0.03, "C23": -0.12, "C24": -0.16, "C26": -0.15, "C28": -0.17, "C30": -0.18, "C32": 0.46, "O36": -1.13}, "work_function_eV": {"clean": 4.93, "with_it": 3.17}, "d_band_centre_of_the_bonded_atoms_when_clean_eV": 1.31, "moment_of_the_cell_μB": 0.97, "largest_move_of_a_slab_atom_Å": 0.24, "wavenumbers_cm-1": "86i 29 39 45 50 56 64 76 86 93 110 143 154 156 165 167 175 183 187 219 250 287 288 301 320 325 337 343 358 375 509 564 590 596 604 612 620 625 768 770 779 785 798 830 833 836 845 872 878 922 924 926 960 966 970 1008 1011 1014 1016 1028 1030 1051 1054 1057 1128 1168 1215 1218 1220 1222 1284 1291 1339 1342 1366 1367 1371 1377 1381 1384 1391 1407 1424 1430 1436 1443 1444 1446 1474 1477 2640 2723 2827 2909 2928 2931 2976 2979 2980 3013 3017 3020 3080 3087 3089 3117 3121 3123 3135 3147 3155"}}, "notes": ["Zr(CH3O)(MeCp)2(CH3)* is taken as it lands from the gas, with no full bond from its Zr to the slab. A form with one may be much lower, and may be the one in which it lands on another face.", "Whatever has over nine atoms other than H is in a wider cell than the rest. Each energy is taken against its own cell's clean slab."], "run_times": ["a search for a fragment's poses with the learned potential PET-MAD (126 atoms): 1,315 s on 16 vCPUs (Intel Xeon).", "a search for a step's saddles with the learned potential PET-MAD (127 atoms): 3,494 s on 16 vCPUs (Intel Xeon).", "rev-vdW-DF2 search for a saddle and its ends in our DFT code, with the learned potential PET-MAD choosing the steps (127 atoms): 10,295 s on 16 vCPUs (Intel Xeon).", "rev-vdW-DF2 relaxation of a slab in our DFT code (90 atoms): 52 s on 16 vCPUs (AMD EPYC).", "rev-vdW-DF2 single point on a slab in our DFT code, with a search for lower electronic states, 3 runs (90 to 127 atoms): 37 to 812 s each on 16 vCPUs (AMD EPYC, Intel Xeon).", "r²SCAN+rVV10 single point on a slab in our DFT code, with a search for lower electronic states, 2 runs (90 to 127 atoms): 193 to 510 s each on 16 vCPUs (Intel Xeon).", "optB88-vdW single point on a slab in our DFT code, with a search for lower electronic states, 2 runs (90 to 127 atoms): 37 to 241 s each on 16 vCPUs (AMD EPYC, Intel Xeon).", "RPBE single point on a slab in our DFT code, with a search for lower electronic states, 2 runs (90 to 127 atoms): 56 to 262 s each on 16 vCPUs (Intel Xeon).", "searches for saddles and their ends with a learned potential, and not DFT (127 atoms): 14 s on one shared H100.", "rev-vdW-DF2 force constants of an adsorbate by finite differences in our DFT code, 7 runs (127 atoms): 961 to 2,956 s each on 16 vCPUs (AMD EPYC, Intel Xeon)."]}